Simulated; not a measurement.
{"material": "GaN with Be on 2.08% of the cation sites and O on 2.08% of the anion sites, stress-free", "series": ["Wurtzites with 1 Be on cation sites and 1 O on anion sites, in a cell of 48 formula units, stress-free: the host changes", "GaN with 1 X on cation sites and 1 O on anion sites, in a cell of 48 formula units, stress-free: the element X changes", "GaN with n Be on cation sites and n O on anion sites, in a cell of 48 formula units, stress-free: the number n changes"], "method": "Plane-wave PAW DFT in our DFT code, with static nuclei, in a neutral periodic cell of 48 formula units, Ga47BeN47O. Structures were searched with the learned potential PET-MAD, which also proposed the steps, and relaxed on r²SCAN+rVV10's forces at the k-point (¼, ¼, ¼). Values in r²SCAN, PBEsol and LDA are each relaxed again in that functional, on its own lattice, and HSE06's are single points on the r²SCAN+rVV10 structures. Energies, gaps and charges are taken on four k-points that include Γ, after a search for lower electronic states, which also tries spin in the main method, and in the others if the gap is narrow. A gap is between the last filled and the first empty level there, a defect's included. The smooth cutoff is centred at 570 eV, or 510 eV in HSE06. The cell's size and c/a are free, and it keeps its hexagonal or cubic shape. The cations are in one fixed quasi-random arrangement. Coordinations are Hoppe's effective ones, with their weighted bond lengths. PET-MAD tried each compensating vacancy or guest anion on each site in turn, separately in each stress-free phase. The layered structure is the wurtzite's own cell, relaxed with each column's mean buckling held at zero, so it needn't be a minimum. Rock salt and zinc blende have a quasi-random arrangement of their own. Two cells' levels are lined up by the mean electrostatic potential at their N atoms. There is no vibrational, surface or interface energy.", "known_errors": ["The checks against measurements give mean differences, for r²SCAN+rVV10 unless another method is named. Our marks were set beforehand. A value's is in brackets, and changes between compositions or stresses have to be within 50% of their size, with 80% going the right way.", "The lattice constant a, against AlScN and GaScN films: 0.8% off on 13 values (mark 1%); the changes are 31% off; 9 of 9 go the right way. This met our marks.", "The ratio c/a, against AlScN, AlBN, GaScN and ZnMgO films: 0.9% off on 20 values (mark 1.5%); the changes are 33% off; 12 of 12 go the right way. This met our marks.", "The HSE06 gap, against AlScN, AlBN, AlYN and ZnMgO films: 12% off on 13 values (mark 10%); the changes are 39% off; 7 of 8 go the right way. This missed our marks.", "The dopant's share past which rock salt is lower than wurtzite, against where it first appears in films: 33% off on 4 values (mark 25%). This missed our marks. It's 49% against 35 to 40% in AlScN, 37% against 58% in ZnMgO, and 19% against 30% in AlCrN.", "Other dopants weren't checked, nor the effects of vacancies or strain.", "VASP's r²SCAN+rVV10 differs by 1% on 7 energies (of 339 meV per formula unit on average).", "In undoped crystals, on 33 energies (of 350 meV per formula unit on average), the differences from the RPA are 3% for r²SCAN+rVV10, 5% for r²SCAN, 9% for PBEsol, 6% for LDA and 4% for HSE06.", "A doped cell's stress-free phases are searched twice, the second time harder. So a lower form may remain.", "Another quasi-random arrangement of the dopants changed 36 energies between phases by 5% on average, and 27 meV per formula unit at most."], "energy_over_the_wurtzite_phase_meV_per_formula_unit": {"layered hexagonal (held flat)": {"r²SCAN+rVV10": 477.4, "r²SCAN": 482.1, "PBEsol": 455.2, "LDA": 473.6, "HSE06": 477.4, "methods_agree_on_the_sign": "yes"}, "rock salt": {"r²SCAN+rVV10": 877.5, "r²SCAN": 931.5, "PBEsol": 846.0, "LDA": 865.5, "HSE06": 939.7, "methods_agree_on_the_sign": "yes"}, "zinc blende": {"r²SCAN+rVV10": 13.4, "r²SCAN": 13.8, "PBEsol": 11.3, "LDA": 10.4, "HSE06": 18.7, "methods_agree_on_the_sign": "yes"}}, "lowest_of_these": {"r²SCAN+rVV10": "wurtzite", "r²SCAN": "wurtzite", "PBEsol": "wurtzite", "LDA": "wurtzite", "HSE06": "wurtzite"}, "changes": {"from": "GaN, stress-free", "the layered hexagonal (held flat) phase's energy over the wurtzite phase's, in meV per formula unit": {"r²SCAN+rVV10": -12.8, "r²SCAN": -13.3, "PBEsol": -12.9, "LDA": -13.4, "HSE06": -12.3, "methods_agree_on_the_sign": "yes"}, "the rock salt phase's energy over the wurtzite phase's, in meV per formula unit": {"r²SCAN+rVV10": -13.8, "r²SCAN": -15.6, "PBEsol": -14.5, "LDA": -15.1, "HSE06": -15.4, "methods_agree_on_the_sign": "yes"}, "the zinc blende phase's energy over the wurtzite phase's, in meV per formula unit": {"r²SCAN+rVV10": -0.3, "r²SCAN": -0.2, "PBEsol": -0.3, "LDA": -0.4, "HSE06": -0.2, "methods_agree_on_the_sign": "too close to tell"}, "the wurtzite phase's gap, in eV": {"r²SCAN+rVV10": 0.02, "r²SCAN": 0.03, "PBEsol": 0.02, "LDA": 0.0, "HSE06": 0.03, "methods_agree_on_the_sign": "too close to tell"}, "the wurtzite phase's last filled and first empty levels, in eV": {"HSE06": [-0.04, -0.01]}}, "phases": {"wurtzite": {"search": "PET-MAD relaxed 91 starts, of which 91 kept this phase, and r²SCAN+rVV10 refined 9.", "r²SCAN+rVV10": {"a_A": 3.172, "c_A": 5.161, "c_over_a": 1.627, "mean_u": 0.3764, "least_and_most_buckling_of_a_column_A": [0.62, 0.75], "volume_per_cation_site_A3": 22.48, "by_element": {"Ga": {"coordination": 4.0, "bond_A": 1.942, "bader_charge_e": 1.67}, "Be": {"coordination": 3.1, "bond_A": 1.737, "bader_charge_e": 1.74}, "N": {"coordination": 4.0, "bond_A": 1.937, "bader_charge_e": -1.68}, "O": {"coordination": 3.5, "bond_A": 1.981, "bader_charge_e": -1.37}}}, "r²SCAN": {"a_A": 3.179, "c_A": 5.171}, "PBEsol": {"a_A": 3.177, "c_A": 5.173}, "LDA": {"a_A": 3.147, "c_A": 5.127}, "gap_eV": {"r²SCAN+rVV10": 2.39, "r²SCAN": 2.39, "PBEsol": 1.91, "LDA": 2.13, "HSE06": 3.29}, "lowest_sites_found": [{"what": "O", "bonded_sites": ["Be", "Ga", "Ga", "Ga"], "nearest_dopant_A": 1.9}]}, "layered hexagonal (held flat)": {"r²SCAN+rVV10": {"a_A": 3.289, "c_A": 4.726, "c_over_a": 1.437, "mean_u": 0.5, "least_and_most_buckling_of_a_column_A": [0.0, 0.0], "volume_per_cation_site_A3": 22.14, "by_element": {"Ga": {"coordination": 3.5, "bond_A": 1.93, "bader_charge_e": 1.71}, "Be": {"coordination": 3.0, "bond_A": 1.712, "bader_charge_e": 1.75}, "N": {"coordination": 3.4, "bond_A": 1.924, "bader_charge_e": -1.71}, "O": {"coordination": 2.5, "bond_A": 1.825, "bader_charge_e": -1.47}}}, "r²SCAN": {"a_A": 3.289, "c_A": 4.774}, "PBEsol": {"a_A": 3.295, "c_A": 4.743}, "LDA": {"a_A": 3.267, "c_A": 4.692}, "gap_eV": {"r²SCAN+rVV10": 1.91, "r²SCAN": 1.88, "PBEsol": 1.41, "LDA": 1.68, "HSE06": 2.74}, "last_filled_and_first_empty_levels'_shifts_from_the_wurtzite_phase_eV": {"HSE06": [0.5, -0.04]}}, "rock salt": {"search": "PET-MAD relaxed 91 starts, of which 91 kept this phase, and r²SCAN+rVV10 refined 9.", "r²SCAN+rVV10": {"a_A": 4.207, "volume_per_cation_site_A3": 18.62, "by_element": {"Ga": {"coordination": 6.0, "bond_A": 2.102, "bader_charge_e": 1.77}, "Be": {"coordination": 3.0, "bond_A": 1.726, "bader_charge_e": 1.74}, "N": {"coordination": 5.9, "bond_A": 2.093, "bader_charge_e": -1.77}, "O": {"coordination": 5.1, "bond_A": 2.113, "bader_charge_e": -1.39}}}, "r²SCAN": {"a_A": 4.216}, "PBEsol": {"a_A": 4.218}, "LDA": {"a_A": 4.18}, "gap_eV": {"r²SCAN+rVV10": 1.27, "r²SCAN": 1.24, "PBEsol": 0.63, "LDA": 0.68, "HSE06": 2.04}, "last_filled_and_first_empty_levels'_shifts_from_the_wurtzite_phase_eV": {"HSE06": [0.17, -1.08]}, "lowest_sites_found": [{"what": "O", "bonded_sites": ["Be", "Ga", "Ga", "Ga", "Ga", "Ga"], "nearest_dopant_A": 2.1}]}, "zinc blende": {"search": "PET-MAD relaxed 91 starts, of which 91 kept this phase, and r²SCAN+rVV10 refined 5.", "r²SCAN+rVV10": {"a_A": 4.48, "volume_per_cation_site_A3": 22.48, "by_element": {"Ga": {"coordination": 4.0, "bond_A": 1.942, "bader_charge_e": 1.66}, "Be": {"coordination": 3.1, "bond_A": 1.741, "bader_charge_e": 1.74}, "N": {"coordination": 4.0, "bond_A": 1.937, "bader_charge_e": -1.67}, "O": {"coordination": 3.7, "bond_A": 1.984, "bader_charge_e": -1.36}}}, "r²SCAN": {"a_A": 4.49}, "PBEsol": {"a_A": 4.489}, "LDA": {"a_A": 4.447}, "gap_eV": {"r²SCAN+rVV10": 2.21, "r²SCAN": 2.21, "PBEsol": 1.73, "LDA": 1.96, "HSE06": 3.09}, "last_filled_and_first_empty_levels'_shifts_from_the_wurtzite_phase_eV": {"HSE06": [0.01, -0.19]}, "lowest_sites_found": [{"what": "O", "bonded_sites": ["Be", "Ga", "Ga", "Ga"], "nearest_dopant_A": 1.9}]}}, "r²SCAN+rVV10_structure_of_the_wurtzite_phase": {"cell_A": [[9.515, 0.0, 0.0], [0.0, 10.987, 0.0], [0.0, 0.0, 10.322]], "fractional_positions": {"Ga": "0.0004 0.9996 0.9988; 0.1679 0.2491 0.0001; 0.0001 0.1669 0.2493; 0.1668 0.4156 0.2503; 0.9956 0.0014 0.5004; 0.1709 0.2452 0.5004; 0.0007 0.1668 0.7498; 0.1669 0.4161 0.7499; 0.0001 0.4996 0.9999; 0.1665 0.7508 0.9988; 0.9989 0.6661 0.2495; 0.1661 0.9167 0.2468; 0.0006 0.4985 0.5000; 0.1661 0.7470 0.5004; 0.9999 0.6671 0.7498; 0.1714 0.9192 0.7448; 0.3333 0.0000 0.9996; 0.4991 0.2492 0.0002; 0.3333 0.1638 0.2554; 0.4993 0.4156 0.2500; 0.4984 0.2473 0.4998; 0.3339 0.1641 0.7468; 0.4998 0.4162 0.7500; 0.3331 0.4999 0.9999; 0.4995 0.7512 0.0001; 0.3333 0.6665 0.2493; 0.4969 0.9180 0.2553; 0.3331 0.4996 0.4999; 0.4968 0.7551 0.5004; 0.3335 0.6669 0.7499; 0.4977 0.9182 0.7467; 0.6654 0.9997 0.0000; 0.8332 0.2499 0.9998; 0.6662 0.1664 0.2500; 0.8327 0.4166 0.2500; 0.6626 0.9999 0.4998; 0.8335 0.2500 0.5000; 0.6668 0.1667 0.7500; 0.8333 0.4169 0.7498; 0.6661 0.4999 0.0001; 0.8328 0.7497 0.9997; 0.6650 0.6669 0.2503; 0.8314 0.9162 0.2495; 0.6651 0.5003 0.5000; 0.8315 0.7493 0.5001; 0.6657 0.6669 0.7500; 0.8333 0.9165 0.7499", "Be": "0.3555 0.0111 0.5087", "N": "0.9994 0.9993 0.1890; 0.1680 0.2487 0.1892; 0.0010 0.1655 0.4378; 0.1673 0.4140 0.4389; 0.0009 0.9995 0.6868; 0.1670 0.2497 0.6886; 0.0001 0.1664 0.9385; 0.1666 0.4161 0.9386; 0.0001 0.4995 0.1886; 0.1658 0.7503 0.1889; 0.9992 0.6666 0.4382; 0.0004 0.5002 0.6884; 0.1667 0.7510 0.6868; 0.0000 0.6667 0.9383; 0.1671 0.9170 0.9353; 0.3314 0.9991 0.1884; 0.4985 0.2487 0.1892; 0.3347 0.1551 0.4434; 0.4989 0.4154 0.4385; 0.3352 0.0008 0.6755; 0.5005 0.2501 0.6884; 0.3334 0.1657 0.9366; 0.4996 0.4163 0.9387; 0.3329 0.4999 0.1885; 0.4991 0.7515 0.1892; 0.3321 0.6676 0.4378; 0.4889 0.9231 0.4434; 0.3332 0.5003 0.6884; 0.4997 0.7502 0.6887; 0.3329 0.6668 0.9385; 0.4991 0.9171 0.9366; 0.6645 0.9994 0.1890; 0.8332 0.2498 0.1883; 0.6674 0.1668 0.4383; 0.8328 0.4169 0.4385; 0.6675 0.0001 0.6884; 0.8339 0.2500 0.6885; 0.6665 0.1665 0.9387; 0.8331 0.4167 0.9384; 0.6659 0.4999 0.1888; 0.8325 0.7495 0.1883; 0.6635 0.6679 0.4388; 0.8317 0.9161 0.4381; 0.6664 0.5001 0.6885; 0.8331 0.7499 0.6885; 0.6658 0.6667 0.9387; 0.8331 0.9167 0.9386", "O": "0.1607 0.9141 0.4364"}}, "run_times": ["one phase's search with PET-MAD, and its r²SCAN+rVV10 relaxations in our DFT code, 6 runs (96 atoms): 347 to 776 s each on 8 vCPUs (AMD EPYC, Intel Xeon).", "one route's r²SCAN+rVV10 relaxations and elastic bands in our DFT code, with starts and steps from PET-MAD (96 atoms): 1,998 s on 8 vCPUs (Intel Xeon).", "r²SCAN+rVV10 single points in our DFT code, with a search for lower electronic states and Bader charges (96 atoms): 819 s on 8 vCPUs (Intel Xeon).", "the phases, bands and saddle relaxed again in r²SCAN, in our DFT code, with steps from PET-MAD (96 atoms): 970 s on 8 vCPUs (AMD EPYC).", "r²SCAN single points in our DFT code, with a search for lower electronic states (96 atoms): 273 s on 8 vCPUs (Intel Xeon).", "the phases, bands and saddle relaxed again in PBEsol, in our DFT code, with steps from PET-MAD (96 atoms): 402 s on 8 vCPUs (AMD EPYC).", "PBEsol single points in our DFT code, with a search for lower electronic states (96 atoms): 452 s on 8 vCPUs (Intel Xeon).", "the phases, bands and saddle relaxed again in LDA, in our DFT code, with steps from PET-MAD (96 atoms): 883 s on 8 vCPUs (AMD EPYC).", "LDA single points in our DFT code, with a search for lower electronic states (96 atoms): 318 s on 8 vCPUs (Intel Xeon).", "HSE06 single points in our DFT code, with a search for lower electronic states (96 atoms): 2,865 s on 16 vCPUs (Intel Xeon)."]}